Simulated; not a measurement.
{"formula": "MnTe2", "space_group": "Pa-3", "property": "shifts of the vibrations at Γ with pressure", "method": {"name": "harmonic modes at Γ, from force constants by displacements in r²SCAN+rVV10, in cells with 2% less and more volume, with the shape and atoms relaxed, in the same magnetic order", "program": "The DFT code, with our own scripts for the modes and their slopes", "known_error": "In our only test on a metal, Sb, the slope was nearly twice the measured one, while in 14 insulators without moments, half of 62 measured slopes, all under 10 cm⁻¹ per GPa, were met within 0.4."}, "notes": ["A Grüneisen parameter is −d ln ν/d ln V, and a slope is that times the frequency over the bulk modulus, both at zero pressure and 0 K.", "In our tests, two codes' Grüneisen parameters differed by up to 0.15 for lines above 170 cm⁻¹, and mostly by up to 0.4 for those from 90 to 150, and none under 90 was compared. For a line near 90 cm⁻¹ that pressure softens fast, they were −5.9 and −4.4.", "In our tests on 20 non-magnetic metals in r²SCAN, 1.5 times the k-points along each axis changed the highest line's Grüneisen parameter by 3% or less in 18, and by 10 and 14% in the other two.", "The magnetic order lowers the symmetry, and so splits some lines. Their means are given.", "The k-points can move a metal's low modes far: in our tests a denser mesh raised one by half in one metal, and made a large imaginary one real in another.", "The values leave out spin–orbit coupling.", "The remaining notes are on the crystal's structure and ground state.", "r²SCAN+rVV10 can give a metal moments that are too large, or that the real one lacks, and can choose the wrong order.", "r²SCAN's large moments on Mn made several metals' volumes over 5% too large in our tests."], "caution": "Some of these results are doubtful; see the notes after them.", "values": {"highest_mode_slope_cm-1_per_GPa": -0.1, "highest_mode_gruneisen_parameter": -0.04, "least_gruneisen_parameter_of_modes_from_50_cm-1": -0.5, "modes": [{"frequency_cm-1": 59, "symmetry": "Tu", "allowed_in": "infrared", "gruneisen_parameter": 0.2, "slope_cm-1_per_GPa": 0.3, "kinetic_energy_and_motion": "Te 75%, Mn 25%"}, {"frequency_cm-1": 60, "symmetry": "Eu", "allowed_in": "neither Raman nor infrared", "gruneisen_parameter": 0.5, "slope_cm-1_per_GPa": 0.7, "kinetic_energy_and_motion": "Te 72%, Mn 28%"}, {"frequency_cm-1": 69, "symmetry": "Au", "allowed_in": "neither Raman nor infrared", "gruneisen_parameter": 1.0, "slope_cm-1_per_GPa": 1.5, "kinetic_energy_and_motion": "Te 93%"}, {"frequency_cm-1": 79, "symmetry": "Tu", "allowed_in": "infrared", "gruneisen_parameter": 0.5, "slope_cm-1_per_GPa": 0.8, "kinetic_energy_and_motion": "Te 75%, Mn 25%"}, {"frequency_cm-1": 97, "symmetry": "Tg", "allowed_in": "Raman", "gruneisen_parameter": 1.4, "slope_cm-1_per_GPa": 3.1, "kinetic_energy_and_motion": "Te 100%"}, {"frequency_cm-1": 106, "symmetry": "Eg", "allowed_in": "Raman", "gruneisen_parameter": 1.0, "slope_cm-1_per_GPa": 2.4, "kinetic_energy_and_motion": "Te 100%"}, {"frequency_cm-1": 109, "symmetry": "Tg", "allowed_in": "Raman", "gruneisen_parameter": 1.1, "slope_cm-1_per_GPa": 2.6, "kinetic_energy_and_motion": "Te 100%"}, {"frequency_cm-1": 142, "symmetry": "Au", "allowed_in": "neither Raman nor infrared", "gruneisen_parameter": 1.7, "slope_cm-1_per_GPa": 5.3, "kinetic_energy_and_motion": "Mn 93%; stretches Mn–Te"}, {"frequency_cm-1": 142, "symmetry": "Tu", "allowed_in": "infrared", "gruneisen_parameter": 2.4, "slope_cm-1_per_GPa": 7.8, "kinetic_energy_and_motion": "Mn 70%, Te 30%; stretches Mn–Te"}, {"frequency_cm-1": 150, "symmetry": "Eu", "allowed_in": "neither Raman nor infrared", "gruneisen_parameter": 2.5, "slope_cm-1_per_GPa": 8.6, "kinetic_energy_and_motion": "Mn 72%, Te 28%; stretches Mn–Te"}, {"frequency_cm-1": 152, "symmetry": "Tu", "allowed_in": "infrared", "gruneisen_parameter": 2.4, "slope_cm-1_per_GPa": 8.1, "kinetic_energy_and_motion": "Mn 76%, Te 24%; stretches Mn–Te"}, {"frequency_cm-1": 156, "symmetry": "Tu", "allowed_in": "infrared", "gruneisen_parameter": 1.9, "slope_cm-1_per_GPa": 6.6, "kinetic_energy_and_motion": "Mn 86%; stretches Mn–Te"}, {"frequency_cm-1": 167, "symmetry": "Ag", "allowed_in": "Raman", "gruneisen_parameter": -0.5, "slope_cm-1_per_GPa": -1.7, "kinetic_energy_and_motion": "Te 100%; stretches Te–Te"}, {"frequency_cm-1": 174, "symmetry": "Tg", "allowed_in": "Raman", "gruneisen_parameter": -0.04, "slope_cm-1_per_GPa": -0.1, "kinetic_energy_and_motion": "Te 100%; stretches Te–Te"}], "bulk_modulus_GPa": 44}, "measured": ["Measured: bulk modulus 32.4 GPa (pyrite).", "Measured: bulk modulus 34.6 GPa (high-pressure neutron powder diffraction)."], "structure": {"cell": {"a": 6.898}, "sites": [["Mn", "4a", 0, 0, 0], ["Te", "8c", 0.3837, 0.3837, 0.3837]], "relaxed_in": "r²SCAN+rVV10", "starting_structure": "a measured one from the Crystallography Open Database"}, "ground_state": {"method": "r²SCAN+rVV10", "program": "dft", "energy_above_hull_meV_per_atom": 0, "magnetic_order": "antiferromagnetic"}, "notes_on_the_results": {"notes": ["If it's really a metal, free electrons largely hide the infrared lines.", "A separate calculation of its harmonic spectrum, by frozen waves, found no imaginary mode at its own wavevectors.", "The remaining notes are on the crystal's structure and ground state.", "In its magnetic order, a distortion strains the crystal by up to 0.3%, which is averaged out in the structure that is given.", "The ground state's bands, in r²SCAN+rVV10, touch or overlap only slightly, and that functional can close a real gap."]}, "run_times": {"this_property": ["r²SCAN+rVV10 relaxation in a fixed cell, 6 runs (12 atoms, 250 k-points, spin-polarised): from 33 s (1 step) to 77 s (4 steps) on 16 vCPUs (AMD EPYC), summing to 5.5 min.", "r²SCAN+rVV10 finite-difference Γ-point phonons with their ground state, 3 runs (12 atoms, 250 k-points, spin-polarised): 56 to 68 min each on 16 vCPUs (Intel Xeon), summing to 3.1 h.", "Together these used 51 vCPU-hours."]}}